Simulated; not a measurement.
{"material": "amorphous SiO₂/largely crystalline HfO₂ with an oxide layer of 75% Ta and 25% Ca", "family": "dipole layers between amorphous silica and largely crystalline hafnia", "design": {"dopant": "Ca", "codopant": "Ta", "share": 75}, "added_cations_1e14_per_cm2": {"Ca": 1.81, "Ta": 5.44}, "method": "Learned potentials made this structure. NEP89 quenched the two films, and PET-MAD relaxed them, and then, with every mass set to 25 u, melted the middle of the stack at 5000 K, held it at 3200 K for 4.5 ps, cooled it to 1400 K in 9 ps and then to 100 K, and relaxed it. r²SCAN at 500 eV (PAW, Γ point, dipole correction) then relaxed it for up to 12 steps, towards 0.12 eV/Å. Atoms tagged 0 stayed where the potentials put them, and those tagged 2 moved as one body. The undoped stacks' and crystalline oxides' values were calculated beforehand in the DFT code, with the same PAW files. A threshold shift is the vacuum step of a blank, which is the same stack with a layer of HfO₂, less this stack's.", "check_against_measurements": "This method missed its check: for six elements, differences between mean shifts were 0.32 V off, where 0.25 was allowed and predicting no change gives 0.44. That supports a large change's direction, and not its size. The other quantities are unchecked. No measured shift was compared for Ca.", "limits": "There is no silicon channel, gate metal or fixed charge, and the layer was put at the interface by hand. The potentials have no explicit long-range electrostatics. PET-MAD's energies favour large dipoles more than r²SCAN's do, so it probably exaggerates differences between layers. The slab's free faces can set its gap. The melt's height is fixed by an assumed volume for each oxide, which the added thickness mostly repeats.", "note": "This is one small glass. Its step scatters from glass to glass by 0.6 to 1.2 V, depending on the layer, so only the mean of many is a prediction. A state's shares are as the DFT code divides it among the atoms, and another division would give other shares.", "zero_of_the_shifts": "The blank only adds HfO₂ to HfO₂, which should shift nothing, yet its vacuum step lies 0.26 ± 0.05 V from that of the stack with no layer, for an unknown cause. So the zero of these shifts is unsure by about that much, and those from the blank were mostly more negative than the measured ones.", "threshold_shift_of_all_cells_V": {"mean": -0.268, "standard_error": 0.07, "cells": 128, "mean_from_the_stack_with_no_layer": -0.003}, "r2SCAN": {"vacuum_step_hafnia_less_silica_eV": -1.387, "slab_gap_eV": 4.077, "highest_filled_state_shares": {"O": 0.95, "Si": 0.0, "Hf": 0.01, "Ta": 0.03, "Ca": 0.0}, "lowest_empty_state_shares": {"O": 0.39, "Si": 0.0, "Hf": 0.61, "Ta": 0.0, "Ca": 0.0}, "threshold_shift_V": 0.021, "largest_force_left_eV_per_angstrom": 0.087, "dopants": {"Ca": {"effective_coordination_number": 3.53, "oxygen_bond_angstrom": 2.23, "share_of_its_oxygens_on_Si": 0.0, "share_of_its_oxygens_on_Hf": 0.33}, "Ta": {"effective_coordination_number": 4.75, "oxygen_bond_angstrom": 1.915, "share_of_its_oxygens_on_Si": 0.23, "share_of_its_oxygens_on_Hf": 0.36}}, "Si_O_Si_bridges": 45, "oxygens_on_one_Si": 6, "O_O_bonds": 0}, "structure_from_the_learned_potentials": {"cell_angstrom": [10.5, 10.5, 30.0], "elements": "O O O O O Si Si O Si Si Si Si O O O O O O Si O O O Si O Si Si O Si Si O O O O O O Si O O O O Si O O O O Si Si Si O O O Si Si Si O O O O O O O Si O O O Si O O Si Si O O Hf O O O Hf Hf O O O O Hf O O Hf O O Hf O Hf O O O Hf O O O O O Hf Hf O O O O O O O Hf O O O O O O O Hf Hf Hf Hf O O O O O Hf O O Hf Hf O O Hf Hf O O Hf Hf O Hf Hf O O O Ta O O Ta O O O O O O Ca O Ta Ta O O Ta O O O O O Ta Ca", "tags": "0001110111010010110000111011001110100011000101001010110000100111100011111221121121211121112222111222211222222112111211222111222222121121121112211111111111111111111111111", "positions_angstrom": [[0.65, 7.372, 8.865], [7.923, 1.244, 9.093], [8.606, 9.774, 6.08], [10.321, 4.514, 12.299], [1.479, 1.265, 11.504], [8.202, 6.501, 10.092], [7.054, 9.508, 6.523], [7.127, 6.256, 11.287], [7.835, 2.836, 9.414], [5.602, 6.364, 11.809], [3.577, 5.791, 7.455], [1.738, 10.476, 10.575], [9.646, 9.429, 8.388], [1.666, 3.479, 5.528], [8.977, 7.888, 10.382], [0.365, 2.667, 7.626], [1.874, 5.726, 11.288], [3.164, 7.67, 10.347], [6.63, 6.561, 7.258], [2.725, 1.775, 7.15], [2.504, 6.864, 6.856], [7.392, 6.573, 8.703], [1.397, 4.835, 12.545], [0.972, 3.479, 10.22], [5.493, 3.892, 13.581], [6.426, 0.661, 8.831], [5.592, 0.875, 10.244], [10.037, 4.104, 10.75], [10.016, 9.482, 6.82], [9.395, 3.806, 5.756], [8.889, 2.993, 10.622], [9.377, 5.383, 10.003], [5.477, 2.888, 12.295], [0.58, 0.2, 6.637], [9.731, 3.074, 17.323], [1.262, 1.297, 7.64], [8.175, 3.65, 8.069], [7.003, 2.709, 5.829], [6.333, 3.289, 9.909], [4.563, 5.56, 10.857], [0.353, 3.848, 6.48], [1.536, 0.612, 9.068], [5.041, 6.431, 7.547], [3.612, 2.624, 10.431], [3.737, 4.37, 6.71], [3.541, 8.427, 11.745], [5.783, 1.675, 6.138], [3.136, 2.977, 6.144], [8.685, 9.73, 15.666], [4.432, 2.27, 5.411], [2.263, 3.468, 12.516], [7.929, 3.869, 6.482], [3.104, 6.071, 10.332], [2.118, 2.687, 11.105], [6.676, 9.743, 8.096], [6.801, 7.912, 6.353], [5.627, 1.62, 7.773], [6.175, 0.134, 5.697], [5.616, 9.124, 15.516], [0.434, 5.36, 7.096], [0.163, 8.031, 6.403], [10.234, 8.511, 9.586], [0.616, 9.32, 10.67], [5.477, 5.546, 13.234], [3.15, 9.93, 11.226], [0.928, 6.899, 7.309], [2.892, 5.455, 8.887], [7.207, 5.324, 6.371], [5.218, 2.419, 10.746], [7.873, 3.554, 15.675], [1.678, 5.621, 13.857], [5.118, 7.92, 11.998], [8.543, 10.472, 20.449], [1.602, 0.263, 22.576], [10.347, 8.368, 24.586], [2.124, 0.944, 15.744], [4.923, 5.471, 20.448], [3.35, 1.679, 23.059], [1.638, 1.873, 19.167], [8.675, 1.309, 18.856], [6.851, 0.309, 24.53], [5.398, 9.213, 18.629], [10.348, 6.928, 23.062], [10.402, 6.754, 20.936], [10.487, 4.214, 20.706], [8.774, 5.394, 20.48], [5.098, 8.042, 22.772], [4.993, 1.265, 18.848], [1.574, 0.268, 20.477], [6.844, 9.259, 20.726], [5.099, 9.516, 24.161], [8.61, 5.514, 22.576], [3.349, 0.31, 24.532], [8.596, 8.04, 22.774], [3.554, 2.665, 19.311], [8.892, 6.604, 18.886], [1.472, 3.578, 15.583], [6.845, 8.368, 24.589], [5.098, 2.794, 22.769], [6.85, 5.558, 24.531], [5.099, 4.265, 24.159], [1.555, 5.525, 20.355], [8.538, 9.117, 18.873], [10.352, 5.559, 24.536], [3.349, 5.56, 24.534], [3.35, 8.37, 24.586], [8.61, 0.262, 22.576], [1.601, 5.512, 22.577], [10.351, 0.308, 24.534], [6.958, 7.752, 18.937], [7.015, 7.255, 17.066], [8.599, 2.791, 22.774], [3.319, 6.731, 20.95], [10.365, 9.476, 20.692], [10.299, 1.442, 20.918], [1.598, 8.041, 22.775], [0.935, 4.556, 18.409], [10.24, 2.787, 19.254], [3.347, 6.93, 23.061], [6.846, 6.929, 23.062], [1.599, 9.515, 24.161], [5.439, 3.743, 19.55], [6.894, 0.647, 17.304], [1.57, 9.582, 18.835], [5.104, 0.266, 22.576], [10.351, 3.118, 24.583], [8.599, 9.514, 24.161], [6.847, 3.12, 24.585], [1.602, 2.791, 22.772], [1.601, 4.264, 24.161], [10.383, 8.124, 19.188], [3.351, 3.119, 24.586], [6.844, 1.374, 20.817], [6.842, 2.44, 18.757], [6.848, 1.681, 23.06], [8.24, 3.709, 19.625], [4.198, 3.589, 14.491], [8.602, 4.264, 24.16], [3.395, 8.184, 18.994], [6.866, 6.35, 20.722], [5.243, 10.463, 20.469], [10.35, 1.678, 23.059], [5.1, 5.515, 22.575], [3.444, 9.431, 20.519], [2.798, 7.959, 13.1], [0.272, 4.521, 16.597], [8.958, 4.806, 15.687], [3.346, 9.458, 17.216], [1.409, 9.906, 16.784], [6.842, 3.868, 14.446], [0.114, 8.51, 17.243], [3.412, 1.413, 20.965], [0.625, 6.342, 15.991], [1.709, 7.022, 18.979], [3.454, 3.201, 17.381], [5.597, 6.897, 15.437], [7.0, 3.417, 17.035], [2.047, 7.216, 14.804], [3.161, 2.512, 15.719], [1.326, 8.937, 15.134], [4.921, 6.754, 18.926], [5.198, 10.246, 16.821], [3.462, 6.898, 15.845], [4.648, 1.262, 15.868], [8.482, 2.07, 15.286], [0.045, 0.651, 17.186], [3.144, 4.278, 20.407], [8.727, 0.732, 16.61], [9.034, 7.493, 16.123]]}, "structure_after_r2SCAN": {"cell_angstrom": [10.5, 10.5, 30.0], "elements": "O O O O O Si Si O Si Si Si Si O O O O O O Si O O O Si O Si Si O Si Si O O O O O O Si O O O O Si O O O O Si Si Si O O O Si Si Si O O O O O O O Si O O O Si O O Si Si O O Hf O O O Hf Hf O O O O Hf O O Hf O O Hf O Hf O O O Hf O O O O O Hf Hf O O O O O O O Hf O O O O O O O Hf Hf Hf Hf O O O O O Hf O O Hf Hf O O Hf Hf O O Hf Hf O Hf Hf O O O Ta O O Ta O O O O O O Ca O Ta Ta O O Ta O O O O O Ta Ca", "tags": "0001110111010010110000111011001110100011000101001010110000100111100011111221121121211121112222111222211222222112111211222111222222121121121112211111111111111111111111111", "positions_angstrom": [[0.65, 7.372, 8.865], [7.923, 1.244, 9.093], [8.606, 9.774, 6.08], [10.335, 4.594, 12.301], [1.53, 1.291, 11.54], [8.234, 6.513, 10.076], [7.054, 9.508, 6.523], [7.171, 6.295, 11.277], [7.865, 2.838, 9.423], [5.644, 6.425, 11.781], [3.577, 5.791, 7.455], [1.754, 10.52, 10.575], [9.646, 9.429, 8.388], [1.666, 3.479, 5.528], [9.008, 7.896, 10.382], [0.365, 2.667, 7.626], [1.941, 5.749, 11.307], [3.185, 7.694, 10.295], [6.63, 6.561, 7.258], [2.725, 1.775, 7.15], [2.504, 6.864, 6.856], [7.392, 6.573, 8.703], [1.401, 4.943, 12.597], [1.021, 3.5, 10.274], [5.651, 4.023, 13.605], [6.426, 0.661, 8.831], [5.623, 0.912, 10.267], [10.075, 4.131, 10.763], [10.016, 9.482, 6.82], [9.395, 3.806, 5.756], [8.944, 3.0, 10.609], [9.4, 5.389, 9.985], [5.62, 2.962, 12.35], [0.58, 0.2, 6.637], [9.996, 3.34, 17.438], [1.262, 1.297, 7.64], [8.175, 3.65, 8.069], [7.003, 2.709, 5.829], [6.375, 3.309, 9.929], [4.61, 5.609, 10.833], [0.353, 3.848, 6.48], [1.536, 0.612, 9.068], [5.041, 6.431, 7.547], [3.669, 2.678, 10.574], [3.737, 4.37, 6.71], [3.587, 8.493, 11.661], [5.783, 1.675, 6.138], [3.136, 2.977, 6.144], [8.979, 10.118, 15.904], [4.432, 2.27, 5.411], [2.233, 3.544, 12.619], [7.929, 3.869, 6.482], [3.14, 6.092, 10.322], [2.155, 2.741, 11.209], [6.676, 9.743, 8.096], [6.801, 7.912, 6.353], [5.627, 1.62, 7.773], [6.175, 0.134, 5.697], [5.904, 9.461, 15.718], [0.434, 5.36, 7.096], [0.163, 8.031, 6.403], [10.26, 8.53, 9.59], [0.64, 9.348, 10.675], [5.564, 5.641, 13.211], [3.205, 9.985, 11.122], [0.928, 6.899, 7.309], [2.892, 5.455, 8.887], [7.207, 5.324, 6.371], [5.285, 2.458, 10.814], [8.043, 3.835, 15.731], [1.614, 5.843, 13.852], [5.157, 7.985, 11.918], [8.837, 10.945, 20.645], [1.897, 0.771, 22.753], [10.642, 8.876, 24.763], [2.364, 1.225, 15.872], [5.213, 5.927, 20.612], [3.644, 2.188, 23.236], [1.916, 2.324, 19.337], [8.955, 1.742, 19.032], [7.146, 0.818, 24.707], [5.66, 9.66, 18.873], [10.642, 7.436, 23.239], [10.682, 7.233, 21.115], [10.771, 4.68, 20.87], [9.057, 5.839, 20.66], [5.393, 8.551, 22.949], [5.275, 1.721, 19.025], [1.872, 0.74, 20.646], [7.138, 9.746, 20.932], [5.394, 10.024, 24.338], [8.905, 6.022, 22.753], [3.644, 0.819, 24.709], [8.891, 8.548, 22.951], [3.841, 3.131, 19.44], [9.161, 7.065, 19.096], [1.694, 3.888, 15.722], [7.14, 8.877, 24.766], [5.393, 3.302, 22.946], [7.145, 6.067, 24.708], [5.394, 4.774, 24.336], [1.828, 5.98, 20.551], [8.836, 9.576, 19.07], [10.647, 6.068, 24.713], [3.644, 6.069, 24.711], [3.645, 8.878, 24.763], [8.905, 0.771, 22.753], [1.896, 6.021, 22.754], [10.646, 0.816, 24.711], [7.258, 8.205, 19.147], [7.29, 7.69, 17.289], [8.894, 3.3, 22.951], [3.625, 7.228, 21.123], [10.667, 9.965, 20.876], [10.579, 1.937, 21.093], [1.893, 8.549, 22.952], [1.078, 4.99, 18.505], [10.511, 3.236, 19.407], [3.642, 7.439, 23.238], [7.141, 7.438, 23.239], [1.894, 10.024, 24.338], [5.725, 4.208, 19.695], [7.177, 1.029, 17.488], [1.883, 9.994, 19.024], [5.399, 0.775, 22.752], [10.646, 3.627, 24.76], [8.894, 10.023, 24.338], [7.142, 3.628, 24.762], [1.897, 3.299, 22.949], [1.896, 4.773, 24.338], [10.665, 8.576, 19.391], [3.646, 3.627, 24.762], [7.136, 1.867, 20.987], [7.119, 2.892, 18.909], [7.143, 2.19, 23.237], [8.53, 4.18, 19.741], [4.355, 3.736, 14.518], [8.897, 4.773, 24.337], [3.668, 8.621, 19.265], [7.149, 6.818, 20.898], [5.53, 10.954, 20.666], [10.645, 2.186, 23.236], [5.395, 6.024, 22.752], [3.719, 9.937, 20.744], [2.83, 8.113, 13.032], [0.455, 4.835, 16.687], [9.134, 5.073, 15.763], [3.636, 9.732, 17.371], [1.706, 10.179, 16.923], [6.997, 4.045, 14.489], [0.424, 8.807, 17.428], [3.706, 1.926, 21.136], [0.771, 6.652, 16.04], [1.997, 7.442, 19.176], [3.689, 3.581, 17.5], [5.801, 7.236, 15.746], [7.209, 3.778, 17.129], [2.174, 7.432, 14.785], [3.366, 2.807, 15.862], [1.628, 9.188, 15.266], [5.199, 7.186, 19.085], [5.498, 10.594, 17.024], [3.641, 7.056, 15.72], [4.867, 1.579, 16.102], [8.715, 2.374, 15.42], [0.359, 0.93, 17.379], [3.425, 4.772, 20.509], [9.033, 1.132, 16.828], [9.292, 7.91, 16.282]]}, "run_times": ["melt and quench of 2 cells with the learned potential PET-MAD, 64 runs (169 atoms): 2,121 to 4,996 s each on 4 vCPUs (AMD EPYC, Intel Xeon).", "r²SCAN relaxation, 128 runs (169 atoms): 104 to 1,045 s each on 16 vCPUs (AMD EPYC, Intel Xeon).", "HSE06 single point, 4 runs (169 atoms): 406 to 755 s each on 16 vCPUs (AMD EPYC)."]}